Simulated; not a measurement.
{"formula": "Mo5Ge3", "space_group": "I4/mcm", "property": "surface energy and work function", "of": {"face": "(1 1 0)", "terminations": ["2 Ge, with 2 Mo at 1.06 Å beneath it as cut", "2 Mo, with Ge at 0.08 Å beneath it as cut"]}, "method": {"name": "r²SCAN on a slab", "program": "dft", "known_error": "In our r²SCAN tests, work functions were 0.2 eV too low on average and up to 0.7 (37 faces of 16 crystals), and five elements' mean surface energies within 21% of measurement; compounds' are untested."}, "notes": ["The surface stress is rough: in our test on one face of a metal, it went from 0.8 to 1.9 N/m with the mesh and the thickness.", "The cut breaks 34.8 Mo–Ge (2.58 to 2.69 Å) and 23.2 Mo–Mo (3.26 to 3.38 Å) bonds per nm², for the two new faces together.", "The slab's two sides differ, so its energy and stress are their means, and any pair of numbers is in the order of the terminations.", "The slab is bare and stoichiometric. A learned potential (PET-OMat) chose its cut and starting positions, from which r²SCAN relaxed it, with its middle held. A reconstruction may have been missed, and no other thickness was tried."], "structure": {"cell": {"a": 9.847, "c": 4.958}, "sites": [["Mo", "4b", 0, 0.5, 0.25], ["Mo", "16k", 0.0775, 0.23, 0], ["Ge", "4a", 0, 0, 0.25], ["Ge", "8h", 0.1678, 0.6678, 0]], "relaxed_in": "r²SCAN", "starting_structure": "a calculated one from the Materials Project", "slab": {"atoms": 32, "thickness_A": 13.9, "surface_cell": {"a": 4.96, "b": 7.39, "gamma": 70.4}}}, "values": {"mean_surface_energy_J_per_m2": 1.87, "work_function_eV": [4.76, 4.45], "mean_tensile_surface_stress_averaged_over_directions_N_per_m": 2.5, "outer_atoms_move_out_from_slab_middle_A": [{"Ge": -0.06}, {"Mo": -0.2}]}, "ground_state": {"method": "r²SCAN", "program": "dft", "energy_above_hull_meV_per_atom": 47, "magnetic_order": "none"}, "notes_on_the_results": {"notes": ["Another cut of this face gives 1.72 J/m²."]}, "run_times": {"this_property": ["The learned potential PET-OMat, first guess at the structure, which DFT may not use (16 atoms): 9 s on 4 vCPUs (AMD EPYC).", "The learned potential PET-OMat, screening and relaxations of candidate slabs, 3 runs (at most 112 atoms): from 53 s (1 face) to 3.9 min (12 faces) on 16 vCPUs (AMD EPYC), summing to 5.8 min.", "r²SCAN relaxation in a fixed cell, 3 runs (cell with vacuum): from 48 s (48 atoms, 25 k-points, 6 steps) to 76 s (32 atoms, 64 k-points, 6 steps) on 16 vCPUs, summing to 3.2 min.", "r²SCAN relaxation in a fixed cell (64 atoms, 20 k-points, cell with vacuum, 6 steps): 5 s on one H100 GPU.", "r²SCAN single point, 4 runs: from 2.0 min (16 atoms, 960 k-points) to 6.7 min (48 atoms, 66 k-points, cell with vacuum) on 4 vCPUs, summing to 14 min.", "r²SCAN single point, 2 runs (cell with vacuum): 4 s (32 atoms, 121 k-points) and 6 s (64 atoms, 48 k-points) on one H100 GPU.", "r²SCAN single point, 2 runs: 2.1 min (32 atoms, 480 k-points) and 3.2 min (48 atoms, 64 k-points, cell with vacuum) on 16 vCPUs.", "Together these used 4.7 vCPU-hours and 15 s of an H100.", "These runs were for 4 cuts of its faces together."]}}